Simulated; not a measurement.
{"formula": "KLi2AsSe4", "space_group": "I-42m", "property": "point defect", "of": {"defect": "Mo on As's site"}, "method": {"name": "HSE06 supercell at one k-point, with the atoms held where r²SCAN+rVV10 left them after a search in PBEsol, and corrected for its size", "program": "VASP 6.6.1, with our DFT code for the band gap and the permittivities, and pydefect 0.10.1 for the correction"}, "notes": ["Charges from +1 to −1 were calculated, in a supercell of 48 atoms whose images lie 10.9 Å apart. There, at one mean-value k-point, away from Γ, VASP relaxed ten defect structures with PBEsol, and then, with r²SCAN+rVV10, the best at each charge that the defect held. A relaxation stops, often at its first step in the second functional, once it is predicted to gain under 4 meV more in the first or 8 meV in the second, and that gain is counted. One that runs out of steps may have up to 50 meV left. The size correction (after Kumagai and Oba) uses a static permittivity of 7.4 to 8.5 by axis.", "VASP then ran HSE06 on four of the defect's structures and on the perfect cell, with the atoms held. Those are the states that were stable in r²SCAN or might become so, with any other spin that lay lowest in PBEsol but that neither of the two could hold, and the hybrid hasn't tested any other charge. The valence-band top is the perfect cell's highest level, moved by r²SCAN's step from its k-point to the true top, and the gap of 1.8 eV is HSE06's by our DFT code.", "Where Mo has a partly filled d or f shell, its levels are less sure, since its structures and spins come from semilocal functionals, and a hybrid too can misplace such a shell.", "Only the nearest neighbours are listed, so longer bonds may be left out.", "The remaining notes are on the crystal's structure and ground state.", "The gap in r²SCAN+rVV10 is typically 20 to 30% too narrow, by our tests."], "values": {"host_band_gap_eV": 1.79, "stable_charges": [1, 0], "further_charges_may_be_stable": true, "transition_levels": [{"charges": "+1/0", "above_valence_band_eV": 0.99, "below_conduction_band_eV": 0.81}]}, "structure": {"cell": {"a": 6.912, "c": 8.443}, "sites": [["K", "2a", 0, 0, 0], ["Li", "4d", 0, 0.5, 0.25], ["As", "2b", 0, 0, 0.5], ["Se", "8i", 0.1954, 0.1954, 0.343]], "relaxed_in": "r²SCAN+rVV10", "starting_structure": "a calculated one from the Alexandria database"}, "ground_state": {"method": "r²SCAN+rVV10", "program": "our DFT code", "energy_above_hull_meV_per_atom": 0, "magnetic_order": "none"}, "notes_on_the_results": {"notes": ["As the Fermi level rises through the gap, the defect's charge goes from +1 to 0. (+1/0) lies 0.99 eV above the valence-band top and 0.81 eV below the conduction-band bottom. No negative state was found to be stable in the gap (but no starting structure put a second electron into the first one's distortion).", "Counting from the valence-band top, the study from r²SCAN+rVV10's energies, in the same gap, has (+1/0) at 1.03 eV. That study's energy at a charge of 0 isn't plain r²SCAN's, whose self-interaction tends to spread a carrier. The trapped electron's energy is taken from its orbital, as calculated in the same structure without that carrier.", "At a charge of +1, it has 4 Se at 2.32 Å, where As had 4 Se at 2.32 Å. At a charge of 0, with one unpaired electron and 95% of the atoms' spin on one Mo, it has 4 Se at 2.35 Å, where As had 4 Se at 2.32 Å.", "With self-interaction taken out, the study in r²SCAN traps an electron 0.77 eV from the conduction-band bottom, at a charge of 0. Methods can differ by half an eV or more on such a carrier, even on one structure."], "on_the_method": {"known_error": "Twenty donors' levels were 0.13 eV from measured ones on average, but the eight deeper than 0.1 eV were 0.3 off and the worst 1.2."}}, "run_times": {"this_property": ["Our DFT code, r²SCAN single point, 2 runs (8 atoms): 10 s (75 k-points) and 16 s (192 k-points) on 4 vCPUs (Intel Xeon).", "Our DFT code, r²SCAN single point with band energies, 3 runs (8 atoms): from 10 s (75 k-points, bands at 10 k-points) to 20 s (75 k-points, bands at 59 k-points) on 4 vCPUs (Intel Xeon), summing to 47 s.", "Our DFT code, HSE06 single point with band energies (8 atoms, 5×5×5 k-mesh, bands at 1 k-point): 72 s on 16 vCPUs (Intel Xeon).", "Our DFT code, r²SCAN DFPT Γ-point phonons, permittivity and Born charges with their ground state (8 atoms, 5×5×5 k-mesh, further k-points of its own for the field's response): 17 s on 16 vCPUs (AMD EPYC).", "pydefect, finite-size charge corrections, 19 runs: 2 to 3 s each on 4 vCPUs, summing to 43 s.", "Its runs, timed or not, include those on the perfect crystal, and the semilocal search for the defect's structures."]}}